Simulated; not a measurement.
{"formula": "Pb2ZrTiO6", "space_group": "R3m", "property": "point defect", "of": {"defect": "Cl on O's site", "site": ["O", "9b", 0.1667, 0.8333, 0.2936]}, "method": {"name": "DD-RSH-CAM supercell at one k-point, with the atoms relaxed from where r²SCAN left them after a search in PBEsol, and corrected for its size, with r²SCAN's changes of energy in a larger supercell of 130 atoms", "program": "VASP 6.6.1, with our DFT code for the band gap and the permittivities, and pydefect 0.10.1 for the correction", "known_error": "Seventeen donors' levels were 0.19 eV from measured ones on average, but the six deeper than 0.1 eV were 0.4 off and the worst 1.7; those tests had no larger supercell and no relaxation in the hybrid. This method failed a later check on impurities of many sorts, though it would have passed without the cases in Ge. It missed 6 of 24 measured levels, and we allowed at most a fifth. With each missed one put at a band edge, it was off by 19% of the gap on average, and a guess of mid-gap by 28%. That leaves out 82 more, which it hadn't settled or hadn't been run for. Of the 17 in hosts other than Ge it missed 3, and was off by 14%, against that guess's 25%."}, "notes": ["Only the nearest neighbours are listed, so longer bonds may be left out. An element's sites are numbered in the order in which the structure lists them.", "The remaining notes are on the crystal's structure and ground state.", "In a wide-gap oxide of Ti, V, Nb, Ta, Mo or W, the gap in r²SCAN is typically 0 to 15% below the measured edge of absorption, by our tests."], "caution": "Some of these results are doubtful; see the notes after them.", "structure": {"cell": {"a": 5.735, "c": 14.245}, "sites": [["Pb", "3a", 0, 0, 0], ["Pb", "3a", 0, 0, 0.4975], ["Zr", "3a", 0, 0, 0.7296], ["Ti", "3a", 0, 0, 0.2297], ["O", "9b", 0.1667, 0.8333, 0.2936], ["O", "9b", 0.1768, 0.8232, 0.7987]], "relaxed_in": "r²SCAN", "starting_structure": "a calculated one from the Materials Project"}, "values": {"host_band_gap_eV": 4.36, "stable_charges": null, "transition_levels": [{"charges": "+1/0", "above_valence_band_eV": null, "below_conduction_band_eV": null}]}, "ground_state": {"method": "r²SCAN", "program": "our DFT code", "energy_above_hull_meV_per_atom": 31, "magnetic_order": "none"}, "notes_on_the_results": {"notes": ["Charges from +1 to −1 were calculated, in a supercell of 60 atoms whose images lie 10.0 Å apart. There, at one mean-value k-point, away from Γ, VASP relaxed 22 defect structures with PBEsol, and then, with r²SCAN, the best at each charge that the defect held. A relaxation stops, often at its first step in the second functional, once it is predicted to gain under 4 meV more in the first or 8 meV in the second, and that gain is counted. One that runs out of steps may have up to 50 meV left. The size correction (after Kumagai and Oba) uses a static permittivity of 30 to 171 by axis. Each of two sites of O had its own search through the charges. The numbers here are for the site O1, on which the defect costs least in r²SCAN, to within 0.05 eV, at a charge of 0.", "VASP then relaxed the perfect cell and two of the defect's structures in DD-RSH-CAM, on the same lattice. The perfect cell's atoms moved by up to 0.05 Å, which gained 0.11 eV, and the defect's structures were given the same moves beforehand. The valence-band top is the perfect cell's highest level, moved by r²SCAN's step from its k-point to the true top. The gap of 4.36 eV is DD-RSH-CAM's by our DFT code on r²SCAN's structure, less the 0.01 eV by which relaxing narrowed it at the cell's k-point. These values leave out spin–orbit coupling, which narrows the ground state's gap by 0.04 eV. DD-RSH-CAM's share of exact exchange falls from 100% at short range to 16% at long range, which is the inverse of the crystal's electronic permittivity, and is half way between at 0.3 Å. Where a band edge is made of d levels whose shell isn't full, DD-RSH-CAM's gap can be far too wide: by 1 to 3 eV in the monoxides from MnO to NiO (Liu et al., 2020, J. Phys.: Condens. Matter 32, 015502). In our tests it is 0.7 eV too wide in TiO₂, whose shell is empty, and in LiCoO₂, whose cobalt has no moment, it is 6.5 eV where HSE06 gives 4.2.", "The study in r²SCAN has these doubts. An electron traps itself beside it by 0.54 eV, and in the perfect crystal by 0.39 eV, so the defect hardly binds it, and the energy and levels at a charge of 0 aren't counted. The hybrid started only from its structures, so a level beside a charge of 0 isn't settled here either.", "With r²SCAN, VASP also relaxed the states that are stable or nearly so in a larger supercell, of 130 atoms whose images lie 12.8 Å apart, and corrected them likewise. That changed their energies by +0.02 eV at +1 and 0.00 eV at 0. DD-RSH-CAM wasn't run in that cell, and its energies at those charges are given the same changes.", "As the Fermi level rises through the gap, the defect's charge seems to go from +1 to 0. (+1/0) isn't settled, and came out 3.03 eV above the valence-band top and 1.33 eV below the conduction-band bottom. No negative state was found to be stable in the gap (but no starting structure put a second electron into the first one's distortion).", "Counting from the valence-band top, the study from r²SCAN's energies, in HSE06's gap of 3.9 eV, has (+1/0) at 3.35 eV. That puts (+1/0) 0.54 eV below HSE06's conduction-band bottom. That study's energy at a charge of 0 isn't plain r²SCAN's, whose self-interaction tends to spread a carrier. The trapped electron's energy is taken from its orbital, as calculated in the same structure without that carrier. Not all of that study's levels are settled.", "At a charge of +1, it has 1 Ti at 2.35 Å and 1 Zr at 2.52 Å, where O had 1 Ti at 1.87 Å and 1 Zr at 2.23 Å. At a charge of 0, with one unpaired electron and 96% of the atoms' spin on one Ti, it has 1 Ti at 2.32 Å and 1 Zr at 2.49 Å, where O had 1 Ti at 1.87 Å and 1 Zr at 2.23 Å, and lies 0.3 Å off the site.", "The defect's own relaxation in DD-RSH-CAM gained 0.08 eV at +1 and 0.11 eV at 0. With self-interaction taken out, the study in r²SCAN traps an electron 0.54 eV from the conduction-band bottom, at a charge of 0. Methods can differ by half an eV or more on such a carrier, even on one structure.", "The following capture's numbers are only for information, and aren't settled, since its level isn't. At a charge of 0 the defect can capture a hole from the valence-band top, which frees 3.03 eV. The atoms then move, by 3.1 amu^½ Å in mass-weighted distance, and give 0.99 eV to phonons, so the emission peaks at 2.04 eV. Of that relaxation, 0.31 eV is the correction for the cell's size, mostly for the ions' polarisation beyond it. The motion and its forces are only those within the cell. By the forces that set off that motion, the phonons' mean energy is 84 meV, and so the Huang–Rhys factor is 12. That makes the band 0.68 eV wide at half its height in the cold, and 0.71 eV at 300 K. The two states' parabolas cross 1.0 eV up, which is the classical barrier to capture without light. Any error in DD-RSH-CAM's gap passes into these energies.", "At a charge of −1 the extra electrons spread widely from each of the search's usual starting structures that settled in PBEsol, whose conduction band lies too low. So four distorted starting structures were relaxed again at a k-point where that band lies 0.11 eV higher. None gave a settled structure with those electrons localised in the gap. A DX centre isn't ruled out.", "The levels on the other site are only for information, and are from r²SCAN's energies in the first supercell, counted from HSE06's valence-band top. On O2 it costs 0.09 eV more in mid-gap, and has (+1/0) at 3.50 eV, though that isn't settled. On O2 the levels aren't settled, since at a charge of −1 the whole cell rearranged. Started from the same rearrangement, the perfect supercell gains nothing that matters in PBEsol, so the rearrangement is the defect's own, and reaches too far for this cell. So a lower state on another site may have been missed.", "This defect has settled charges or levels only in r²SCAN, so no other functional confirms them.", "The remaining notes are on the crystal's structure and ground state.", "Another structure of this formula, one from the Materials Project in space group P4mm, lies 10 meV per atom below the crystal."]}, "run_times": {"this_property": ["Our DFT code, r²SCAN DFPT permittivity and Born charges with their ground state (10 atoms, 4×4×4 k-mesh, further k-points of its own for the field's response): 16 s on 4 vCPUs (AMD EPYC).", "Our DFT code, RPA@r²SCAN dielectric matrix at one q-point with its ground state (10 atoms, 4 k-points, 1,214 empty bands, 150 eV screening cutoff): 10 s on 16 vCPUs (AMD EPYC).", "Our DFT code, DD-RSH-CAM single point (10 atoms, 50 k-points): 21 s on 16 vCPUs (AMD EPYC).", "Our DFT code, DD-RSH-CAM's screened stand-in single point with band energies (10 atoms, 50 k-points, bands at 3 k-points): 44 s on 16 vCPUs (AMD EPYC).", "Our DFT code, r²SCAN single point (10 atoms, 4×4×4 k-mesh): 6 s on 4 vCPUs (AMD EPYC).", "Our DFT code, HSE06 single point with band energies (10 atoms, 50 k-points, bands at 3 k-points): 34 s on 16 vCPUs (AMD EPYC).", "Our DFT code, r²SCAN single point with band energies (10 atoms, 5×5×5 k-mesh, bands at 4 k-points): 7 s on 4 vCPUs (AMD EPYC).", "Our DFT code, r²SCAN DFPT Γ-point phonons, permittivity and Born charges with their ground state (10 atoms, 4×4×4 k-mesh, further k-points of its own for the field's response): 17 s on 16 vCPUs (AMD EPYC).", "Our DFT code, r²SCAN DFPT Γ-point phonons with their ground state (10 atoms, 320 k-points): 36 s on 16 vCPUs (AMD EPYC).", "pydefect, finite-size charge corrections, 31 runs: 2 to 3 s each on 4 vCPUs, summing to 68 s.", "Its runs, timed or not, include those on the perfect crystal, and the semilocal search for the defect's structures."]}}